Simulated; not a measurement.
{"formula": "K2TiOS2", "space_group": "C2/c", "property": "Bader charges", "method": {"name": "r²SCAN, with Bader's analysis of the density", "program": "our DFT code", "known_error": "In our tests on over 100 crystals, our DFT code's and VASP's mean charges of an element differed by 0.01 e in the median, and by about 0.3 e at most, in perchlorates, where our DFT code's match a calculation with all the electrons."}, "notes": ["A Bader charge is not an oxidation state: in a salt it's usually smaller, and in an alloy it also counts how the atoms share the space.", "Our own script averages the atoms' charges, and gives any maximum of the density on a bond between two like atoms of a non-metal or metalloid to those atoms.", "The remaining notes are on the crystal's structure and ground state.", "The gap in r²SCAN is typically 20 to 30% too narrow, by our tests."], "caution": "The crystal's structure or ground state is in some doubt; see the notes after the results.", "structure": {"cell": {"a": 12.686, "b": 6.407, "c": 6.894, "beta": 103.98}, "sites": [["K", "8f", 0.1505, 0.0566, 0.122], ["Ti", "4e", 0, 0.5891, 0.25], ["O", "4e", 0, 0.8546, 0.25], ["S", "8f", 0.1311, 0.4511, 0.5295]], "relaxed_in": "r²SCAN", "starting_structure": "a calculated one from the Open Quantum Materials Database"}, "values": {"mean_charges_e": {"K": 0.83, "Ti": 1.96, "O": -1.14, "S": -1.24}, "mean_basin_volumes_Å3": {"K": 20.6, "Ti": 9.4, "O": 17.8, "S": 33.8}}, "ground_state": {"method": "r²SCAN", "program": "our DFT code", "energy_above_hull_meV_per_atom": 48, "magnetic_order": "none"}, "notes_on_the_results": {"notes": ["The remaining notes are on the crystal's structure and ground state.", "The crystal's relaxation moved far from the starting structure."]}, "run_times": {"this_property": ["Our DFT code, r²SCAN single point with Bader charges (12 atoms, 144 k-points): 32 s on 4 vCPUs (Intel Xeon)."]}}